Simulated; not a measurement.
{"material": "amorphous Al₆₆Nb₂₇Hf₇ oxide", "nominal_atomic_percent": {"Al": 23.53, "Hf": 2.5, "Nb": 9.63, "O": 64.35}, "how_its_cells_were_made": "The learned potential PET-MAD-S 1.6 cooled 6 melts of about 100 atoms (starting temperature 3500 to 3700 K) at 77 to 81 K/ps, with its pressure corrected to DFT's, to 45% of their starting temperature, and then to 300 K in a few ps. VASP, in r²SCAN+rVV10 without spin, then relaxed each glass's atoms and volume at 0 K. Springs kept the hot anions from pairing. So fast a quench leaves more disorder than a real glass has, and the composition may really crystallise or unmix.", "cell": "Number 6 of 6. One cell's values scatter about the glass's.", "atoms_in_the_cell": {"Al": 24, "Hf": 3, "Nb": 10, "O": 67}, "structure": {"method": "A learned potential's quench, last relaxed in r²SCAN+rVV10 by our DFT code.", "cubic_cell_side_angstrom": 10.569, "positions_angstrom": {"Al": [[0.83, 4.99, 0.16], [5.31, 1.21, 7.82], [0.32, 10.3, 9.01], [2.47, 5.39, 2.28], [5.59, 6.09, 1.33], [2.94, 1.42, 9.9], [7.22, 8.12, 10.35], [4.45, 4.1, 9.72], [5.99, 0.45, 10.45], [8.55, 0.35, 3.44], [3.38, 7.04, 10.36], [8.66, 0.54, 0.34], [10.25, 2.34, 5.08], [2.01, 0.94, 6.9], [9.02, 4.8, 6.02], [7.13, 2.25, 5.4], [8.7, 5.75, 0.61], [10.25, 4.59, 3.27], [6.22, 9.29, 2.09], [9.89, 7.98, 10.08], [6.81, 7.14, 5.97], [0.6, 0.56, 1.44], [7.75, 2.89, 9.96], [4.12, 3.4, 6.68]], "Hf": [[7.6, 3.1, 2.38], [0.85, 9.78, 4.53], [6.67, 5.17, 8.37]], "Nb": [[3.99, 7.5, 4.37], [1.8, 8.14, 7.45], [7.9, 10.08, 7.45], [4.96, 4.45, 3.77], [8.65, 7.55, 3.14], [10.16, 3.02, 8.26], [4.87, 8.54, 7.81], [1.39, 5.49, 5.72], [2.49, 2.3, 3.58], [3.25, 9.78, 2.12]], "O": [[1.21, 9.91, 2.53], [2.27, 5.93, 0.53], [5.04, 10.39, 1.3], [7.83, 8.5, 6.5], [8.48, 3.98, 0.67], [5.7, 10.12, 7.25], [1.19, 2.01, 2.35], [5.88, 2.52, 6.68], [4.02, 3.18, 4.87], [2.78, 7.16, 6.01], [1.04, 9.72, 6.58], [7.72, 9.37, 3.09], [3.24, 8.34, 0.94], [1.65, 0.84, 8.74], [4.58, 0.91, 9.46], [6.16, 3.65, 9.76], [7.33, 6.22, 10.09], [2.17, 6.01, 3.94], [8.91, 7.76, 1.05], [10.42, 4.56, 7.08], [8.94, 5.71, 2.42], [7.32, 9.86, 0.51], [9.93, 0.63, 4.51], [10.26, 10.19, 0.07], [10.18, 6.16, 10.24], [8.74, 3.05, 5.82], [9.31, 3.14, 3.36], [4.91, 5.75, 5.06], [3.37, 3.86, 2.6], [0.94, 3.59, 4.53], [5.21, 8.14, 5.64], [0.45, 2.05, 6.8], [0.8, 4.72, 1.93], [5.62, 8.66, 9.53], [9.61, 0.04, 7.91], [4.68, 5.8, 10.42], [1.92, 1.02, 5.04], [4.7, 4.49, 7.99], [2.33, 0.42, 0.67], [6.12, 4.58, 2.05], [8.34, 3.84, 8.48], [7.15, 1.75, 0.73], [6.63, 3.69, 4.27], [5.89, 6.9, 7.61], [6.97, 0.85, 8.88], [4.26, 6.23, 2.62], [0.7, 3.72, 9.51], [3.18, 3.11, 10.22], [6.39, 7.63, 1.41], [2.55, 4.44, 6.58], [10.06, 8.32, 4.04], [3.27, 9.51, 7.31], [9.37, 0.82, 1.94], [7.59, 5.59, 6.55], [9.28, 1.87, 9.76], [3.61, 0.94, 3.08], [2.64, 8.84, 4.01], [7.32, 6.96, 4.24], [4.83, 8.82, 3.16], [0.55, 6.88, 6.85], [9.99, 5.58, 4.75], [7.24, 1.47, 3.66], [3.22, 7.44, 8.68], [8.48, 8.52, 9.15], [0.74, 8.54, 9.09], [3.56, 1.79, 7.24], [7.71, 0.68, 6.07]]}}, "density": {"method": "The volume that VASP's r²SCAN+rVV10 gave after the learned potential's quench.", "known_error": "It was 4% from the measured density (root mean square) in 45 oxide glasses and dense films.", "g_per_cm3": 4.48}, "thermal_conductivity": {"method": "Calculated by the harmonic theory of Allen and Feldman, in r²SCAN+rVV10 without spin, by our plane-wave PAW DFT code. That relaxed the cell's atoms again at its volume, to 0.003 eV/Å, and found its force constants by perturbation theory, at 500 eV and Γ. They were interpolated to 4×4×4 wavevectors, with the long-ranged forces of the Born charges. A mode's diffusivity sums its couplings to the others by the heat flux, and we gave that sum's delta function a Gaussian's standard deviation of 1.3 meV, which is four spacings of the lower half of the modes. The modes have Bose–Einstein statistics, and the structure is frozen at every temperature. Anharmonicity, the long free paths of sound waves, any electrons' heat and a film's interfaces are left out.", "known_error": "It usually reads low, and it failed its check on films. For about 55 bulk oxide glasses at room temperature, it gave a median 0.8 of the measured value, and 0.65 to 1.1 for eight in ten. About a quarter of those were measured as diffusivities, which we multiplied by our own heat capacities. For 19 oxide and nitride films the median was 0.8 too, but that range was 0.5 to 1.6, and it predicted the changes between one laboratory's films no better than assuming none. In–Zn and In–Ga–Zn oxides read 0.45 to 0.75, and no oxide of Hf or Zr could be checked. Other temperatures are nearly unchecked, and the cold values can be much lower still, as Si₃N₄'s was at 100 K.", "cautions": ["Some of these results are doubtful; see the notes after them."], "at_300_k_w_per_m_k": 1.16, "along_x_y_and_z_at_300_k_w_per_m_k": [1.2, 1.16, 1.12], "by_temperature_w_per_m_k": {"100 K": 0.481, "150 K": 0.727, "200 K": 0.917, "250 K": 1.06, "300 K": 1.16, "400 K": 1.3, "500 K": 1.37, "600 K": 1.42}, "notes_on_the_results": {"cautions": ["In this cell, some interpolated modes away from Γ are imaginary, and are left out."]}}, "dielectric_response": {"method": "Perturbation theory in r²SCAN+rVV10 by our DFT code, on a shifted 2×2×2 mesh, with the ions' part from the harmonic modes at Γ. One soft mode can dominate that part in a cell.", "known_error": "These weren't themselves checked against measurements. In 356 oxide cells both constants were a median 2% above those of a method in VASP, whose static constant erred by about 25% against measured oxides. That one was 1.6 to 1.8 times too high for five of nine films with much La or Zr, and only 0.4 to 0.6 of the four highest measured constants, those of Nb₂O₅, SrTa₂O₆, LaLuO₃ and a bismuth borate.", "electronic_dielectric_constant": 3.74, "static_dielectric_constant": 15.1, "mean_born_charges_e": {"Al": 3.07, "Hf": 5.02, "Nb": 5.44, "O": -2.14}}, "run_times": ["r²SCAN+rVV10 relaxation, perturbation theory with a field and Allen–Feldman sums in our DFT code (104 atoms): 560 s on 16 vCPUs (AMD EPYC)."]}